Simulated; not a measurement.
{"formula": "ErCoSi2", "space_group": "Cmcm", "property": "vacancy", "of": {"defect": "Si vacancy", "site": ["Si", "4c", 0, 0.7501, 0.25], "charge": 0}, "method": {"name": "r²SCAN supercell, relaxed in a fixed cell", "program": "our DFT code", "known_error": "In 25 pure metals the vacancy's energy was 0.3 eV from the measured one on average and up to 1.1 eV off; no alloy or metallic compound was checked, and of magnetic compounds only two oxides, whose O vacancies were 0.3 and 0.9 eV too high."}, "notes": ["It is in a supercell of 72 atoms that repeats every 10.0 Å.", "The 4f electrons of Er are held in the core, so their moments are left out, and their number can't change beside a vacancy.", "In the compound the chemical potential of Si is at most its element's, and wherever it is lower, the vacancy costs less by as much.", "An element's sites are numbered in the order in which the structure lists them.", "The remaining notes are on the crystal's structure and ground state.", "Er is calculated as trivalent, with its 4f electrons held in the core, so their moment and levels are left out. Its PAW file is pslibrary's, regenerated with an added f projector that was set by agreement with VASP.", "r²SCAN puts the magnetic metals Cr, Fe and Co too low in energy beside many of their compounds, so one that has been made can seem unstable, most of all where that element is among its competing phases."], "caution": "Some of these results are doubtful; see the notes after them.", "values": {"formation_energy_with_its_atom_put_in_its_element_eV": 2.18, "the_same_with_no_atom_moved_eV": 3.01, "element_as": "Si (space group Fd-3m)", "change_of_net_moment_without_4f_moments_muB": null}, "structure": {"cell": {"a": 3.967, "b": 16.171, "c": 3.924}, "sites": [["Er", "4c", 0, 0.109, 0.25], ["Co", "4c", 0, 0.3218, 0.25], ["Si", "4c", 0, 0.4574, 0.25], ["Si", "4c", 0, 0.7501, 0.25]], "relaxed_in": "r²SCAN", "starting_structure": "a calculated one from the Materials Project"}, "ground_state": {"method": "r²SCAN", "program": "our DFT code", "energy_above_hull_meV_per_atom": 2, "magnetic_order_without_4f_moments": "none"}, "notes_on_the_results": {"notes": ["Of the sites that DFT relaxed, the cheapest is Si2. The energy with no atom moved is rough, since it adds the gain by relaxing as found on the relaxation's coarser k-points.", "Relaxing moves the nearest atoms: 4 Co by 0.53 Å inwards on average. The distances that shorten by 0.4 Å or more, to under 3.6 Å, are 4 Co–Co from 3.63 to 2.80 Å, 1 Co–Co from 3.92 to 2.96 Å and 1 Co–Co from 3.97 to 3.07 Å.", "The final run's finer k-points raised the vacancy's energy by 0.09 eV, which is included. A learned potential (PET-OMat) gave DFT its first guesses, and found no other low minimum by pushing the atoms around this vacancy. From the undistorted crystal, DFT reached the same energy. Also relaxed: Si1, 0.08 eV higher (its largest move is Si's 0.09 Å).", "It came out with a moment of 2.5 μB, which isn't settled, since r²SCAN gives false moments to some non-magnetic metals."]}, "run_times": {"this_property": ["The learned potential PET-OMat, relaxations of a supercell with a vacancy (71 atoms, 2 defect positions): 42 s on 16 vCPUs (AMD EPYC).", "Our DFT code, r²SCAN relaxation in a fixed cell, 6 runs (16 k-points): from 33 s (71 atoms, 5 steps) to 90 s (71 atoms, spin-polarised, 5 steps) on 16 vCPUs, summing to 6.2 min.", "Our DFT code, r²SCAN single point, 14 runs: from 10 s (8 atoms, 1,152 k-points) to 5.8 min (71 atoms, 128 k-points, spin-polarised) on 16 vCPUs (AMD EPYC), summing to 20 min.", "Our DFT code, r²SCAN single point (8 atoms, 144 k-points): 11 s on 4 vCPUs (AMD EPYC).", "Together these used 7.2 vCPU-hours.", "Its runs, timed or not, include those on the perfect crystal, but not any shared ones behind its element's energy."]}}